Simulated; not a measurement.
{"formula": "Ba4Nb2TeO12", "space_group": "R3m", "property": "point defect", "of": {"defect": "Fe on Nb's site", "site": ["Nb", "3a", 0, 0, 0.2854]}, "method": {"name": "HSE06 supercell at one k-point, with the atoms held where r²SCAN left them after a search in PBEsol, and corrected for its size", "program": "VASP 6.6.1, with our DFT code for the band gap and the permittivities, and pydefect 0.10.1 for the correction", "known_error": "Twelve levels of V to Ni in five semiconductors, none an oxide or halide, lay 0.2 eV too near the valence band on average and up to 0.75."}, "notes": ["Where Fe has a partly filled d or f shell, its levels are less sure, since its structures and spins come from semilocal functionals, and a hybrid too can misplace such a shell.", "Only the nearest neighbours are listed, so longer bonds may be left out.", "The remaining notes are on the crystal's structure and ground state.", "In a wide-gap oxide of Ti, V, Nb, Ta, Mo or W, the gap in r²SCAN is typically 0 to 15% below the measured edge of absorption, by our tests."], "caution": "Some of these results are doubtful; see the notes after them.", "structure": {"cell": {"a": 5.793, "c": 28.393}, "sites": [["Ba", "3a", 0, 0, 0], ["Ba", "3a", 0, 0, 0.1478], ["Ba", "3a", 0, 0, 0.4228], ["Ba", "3a", 0, 0, 0.576], ["Nb", "3a", 0, 0, 0.2854], ["Nb", "3a", 0, 0, 0.8642], ["Te", "3a", 0, 0, 0.7063], ["O", "9b", 0.161, 0.839, 0.7402], ["O", "9b", 0.1695, 0.8305, 0.5023], ["O", "9b", 0.1711, 0.8289, 0.9172], ["O", "9b", 0.1721, 0.8279, 0.3299]], "relaxed_in": "r²SCAN", "starting_structure": "a guess, made by putting other elements into another crystal's structure, and relaxing or resizing it with learned potentials"}, "values": {"host_band_gap_eV": 4.43, "stable_charges": [0, -1, -2, -4], "further_charges_may_be_stable": true, "transition_levels": [{"charges": "0/-1", "above_valence_band_eV": 0.7, "below_conduction_band_eV": 3.73}, {"charges": "-1/-2", "above_valence_band_eV": 0.74, "below_conduction_band_eV": 3.69}, {"charges": "-2/-4", "above_valence_band_eV": 3.07, "below_conduction_band_eV": 1.36}]}, "ground_state": {"method": "r²SCAN", "program": "our DFT code", "energy_above_hull_meV_per_atom": 1, "magnetic_order": "none"}, "notes_on_the_results": {"notes": ["Charges from +1 to −4 were calculated, in a supercell of 57 atoms whose images lie 10.0 Å apart. There, at one mean-value k-point, away from Γ, VASP relaxed 32 defect structures with PBEsol, and then, with r²SCAN, the best at each charge that the defect held. A relaxation stops, often at its first step in the second functional, once it is predicted to gain under 4 meV more in the first or 8 meV in the second, and that gain is counted. One that runs out of steps may have up to 50 meV left. The size correction (after Kumagai and Oba) uses a static permittivity of 17 to 35 by axis. Of two sites it is on the one that is lowest at a charge of −3, by 1.50 eV in PBEsol. Its other charges were started only there, and on another site its levels may differ.", "VASP then ran HSE06 on five of the defect's structures and on the perfect cell, with the atoms held. Those are the states that were stable in r²SCAN or might become so, with any other spin that lay lowest in PBEsol but that neither of the two could hold, and the hybrid hasn't tested any other charge. The valence-band top is the perfect cell's highest level, moved by r²SCAN's step from its k-point to the true top, and the gap of 4.4 eV is HSE06's by our DFT code. These values leave out spin–orbit coupling, which narrows the ground state's gap by 0.02 eV.", "As the Fermi level rises through the gap, the defect's charge goes from 0 to −1, then −2, then −4. (0/−1) lies 0.70 eV above the valence-band top and 3.73 eV below the conduction-band bottom. (−1/−2) lies 0.74 eV above the valence-band top and 3.69 eV below the conduction-band bottom. (−2/−4) lies 3.07 eV above the valence-band top and 1.36 eV below the conduction-band bottom. It takes more than one electron at once, but there the charge −3 lies 0.00 eV higher, so near that a negative U isn't shown. No positive state was found to be stable in the gap.", "Counting from the valence-band top, the study from r²SCAN's energies, in the same gap, has (0/−1) at 1.37 eV; (−1/−2) at 1.40 eV; (−2/−4) at 3.20 eV.", "At a charge of −4, with five unpaired electrons and 85% of the atoms' spin on one Fe, it has 6 O at 1.89 to 2.31 Å, where Nb had 6 O at 1.90 to 2.14 Å. At a charge of −2, with five unpaired electrons and 85% of the atoms' spin on one Fe, it has 5 O at 1.90 to 2.32 Å, where Nb had 6 O at 1.90 to 2.14 Å (of which 1 O is now 2.37 Å away). At a charge of −1, with four unpaired electrons and 89% of the atoms' spin on one Fe, it has 4 O at 1.77 to 1.95 Å, where Nb had 6 O at 1.90 to 2.14 Å (of which 2 O are now 2.42 to 2.49 Å away), and lies 0.3 Å off the site. At a charge of 0, with three unpaired electrons and 92% of the atoms' spin on one Fe, it has 4 O at 1.74 to 1.95 Å, where Nb had 6 O at 1.90 to 2.14 Å (of which 2 O are now 2.34 to 2.38 Å away).", "At a charge of −3, HSE06 leaves a force of 1.0 eV/Å, net of any in the perfect cell, on an atom of a localised state that misses being stable by 0.00 eV, so that state might gain up to some tenths of an eV by relaxing.", "The charge −1 is stable by only 0.02 eV, which is within this method's error, so it may not be stable at all. In the study in r²SCAN, the last electron at a charge of −4 is bound hardly more deeply, if at all, than one that traps itself in the perfect crystal, which gains 1.24 eV with its self-interaction avoided. So it may belong or pass to the host, and that charge may not be stable. In such a compound of Nb, HSE06's gap may be too wide as well as too narrow, and the levels' depths err with it."]}, "run_times": {"this_property": ["Our DFT code, r²SCAN single point (19 atoms, 32 k-points): 12 s on 4 vCPUs (AMD EPYC).", "Our DFT code, HSE06 single point with band energies (19 atoms, 25 k-points, bands at 3 k-points): 44 s on 16 vCPUs (AMD EPYC).", "Our DFT code, r²SCAN single point with band energies (19 atoms, 64 k-points, bands at 4 k-points): 14 s on 4 vCPUs (AMD EPYC).", "Our DFT code, r²SCAN DFPT Γ-point phonons, permittivity and Born charges with their ground state (19 atoms, 32 k-points, further k-points of its own for the field's response): 43 s on 16 vCPUs (AMD EPYC).", "pydefect, finite-size charge corrections, 36 runs: 2 to 4 s each on 4 vCPUs, summing to 79 s.", "Its runs, timed or not, include those on the perfect crystal, and the semilocal search for the defect's structures."]}}